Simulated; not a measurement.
{"formula": "V2O5", "space_group": "P1", "property": "band gap", "method": {"name": "HSE06, without phonons or spin–orbit coupling, but for the values that name the coupling", "program": "dft", "known_error": "In our tests on 25 oxides of early transition metals to which it gave 2 to 4 eV, HSE06 missed the measured gap, mostly an edge of absorption, by 0.4 eV on average, and was usually too wide."}, "notes": ["Coordinates of k are in the reciprocal axes of the conventional cell."], "caution": "The crystal's structure or ground state is in some doubt; see the notes after the results.", "values": {"band_gap_eV": 3.78, "gap_type": "indirect", "valence_top_at": "zone-boundary point k = (0.5, 0, −0.5)", "conduction_bottom_at": "zone-boundary point k = (0, 0, 0.5)", "least_direct_gap_eV": 3.96, "least_direct_gap_at": "zone-boundary point k = (−0.5, 0.5, 0.5)", "band_gap_with_spin_orbit_eV": 3.78}, "measured": ["Measured on V2O5 (Pmmn): band gap 2.34 eV.", "Measured on V2O5 (Pmmn): optical gap 2.31 eV (powder, diffuse reflectance).", "Measured on V2O5 (layered bulk V2O5, Pmmn): optical gap 2.35 eV (optical measurement from earlier literature).", "Measured on V2O5 (Pmmn): smallest direct gap 2.3 eV (powder, diffuse reflectance)."], "structure": {"cell": {"a": 4.767, "b": 4.918, "c": 5.181, "alpha": 97.99, "beta": 113.46, "gamma": 116.41}, "sites": [["V", "1a", 0, 0, 0], ["V", "1a", 0.3587, 0.642, 0.4557], ["O", "1a", 0.0631, 0.3074, 0.4459], ["O", "1a", 0.1478, 0.8188, 0.2514], ["O", "1a", 0.3292, 0.3987, 0.1058], ["O", "1a", 0.5678, 0.9308, 0.852], ["O", "1a", 0.856, 0.7532, 0.651]], "relaxed_in": "r²SCAN+rVV10", "starting_structure": "a calculated one from the Open Quantum Materials Database"}, "ground_state": {"method": "r²SCAN+rVV10", "program": "dft", "energy_above_hull_meV_per_atom": 105, "band_gap_eV": 2.66, "magnetic_order": "none"}, "notes_on_the_results": {"notes": ["Spin–orbit coupling doesn't change the gap in r²SCAN on this structure, and so is taken not to change HSE06's.", "The remaining notes are on the crystal's structure and ground state.", "The crystal lies 105 meV per atom above another structure of this formula, one from our own calculations in space group P4/n.", "Another structure of this formula, a measured one (COD 2020756) in space group Pmmn, lies 92 meV per atom below the crystal."]}, "run_times": {"this_property": ["HSE06 single point with band energies (7 atoms, 5×5×5 k-mesh, bands at 11 k-points): 16 s on 16 vCPUs (AMD EPYC).", "r²SCAN single point, 2 runs (7 atoms): 8 s (120 k-points) and 19 s (448 k-points) on 4 vCPUs (AMD EPYC).", "r²SCAN single point with band energies (7 atoms, 120 k-points, bands at 323 k-points): 7 s on 16 vCPUs (AMD EPYC).", "r²SCAN single point with band energies, 2 runs (7 atoms, 120 k-points): 9 s (bands at 15 k-points) and 11 s (bands at 51 k-points) on 4 vCPUs (AMD EPYC).", "r²SCAN+SOC single point with band energies (7 atoms, 120 k-points, with a search for the band edges over many further k-points): 15 s on 16 vCPUs (AMD EPYC).", "Together these used 13 vCPU-minutes.", "Of these, the runs added for a study of the band edges with spin–orbit coupling (methods run: r²SCAN, r²SCAN+SOC) used 9.0 vCPU-minutes.", "A calculation may also rest on runs that weren't added for it."]}}